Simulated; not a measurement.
{"formula": "ScPd9Bi2", "space_group": "P4/mmm", "property": "optical response and colour of a metal", "method": {"name": "r²SCAN", "program": "dft", "known_error": "In our tests on 21 metals, its reflectance near 633 nm missed the measured one by 4 percentage points in the median, but by 19 to 28 in copper, TiN and AuAl₂, and in an earlier test by 38 in VN."}, "notes": ["The spectrum is that of independent particles, without local fields or spin–orbit coupling. The free electrons' damping isn't calculated, but taken as 0.1 eV. The transitions between bands are smeared by 0.1 eV, and their lifetimes, which would smooth peaks and dips, are left out.", "A reflectance is a flat surface's at normal incidence, and the colour is that of its mirror reflection in daylight. They and ε are means over polarisations. The film is free-standing and has that mean ε, and the sunlight is AM1.5G. The sphere is far smaller than the wavelength, and a value for a range is a mean over photon energy.", "The lowest plasmon is taken as the first energy at which ε₁ rises through zero with an ε₂ under 2, or under 5 if that zero is sharp."], "values": {"unscreened_plasma_energy_of_free_electrons_eV": 2.83, "least_unscreened_plasma_energy_over_polarisations_eV": 2.21, "polarisation_of_plasmon_and_onset": "across c", "lowest_plasmon_eV": null, "interband_onset_eV": null, "reflectance_percent": {"450 nm": 61, "550 nm": 63, "633 nm": 62, "650 nm": 61}, "permittivity_at_633_nm": {"ε1": -0.98, "ε2": 34}, "interband_ε2": {"0.5 eV": 42, "0.75 eV": 58, "1 eV": 41, "1.25 eV": 34, "1.5 eV": 32, "2 eV": 33, "3 eV": 15, "5 eV": 7.2}, "plasmonic_quality_−ε1/ε2_at_633_nm": 0.03, "colour_CIELAB": {"L*": 83, "a*": 0, "b*": 2, "C*": 2}, "sunlight_absorbed_by_an_opaque_piece_percent": 39, "daylight_through_a_10_nm_film_percent": 15, "width_of_hyperbolic_range_eV": 0.0, "absorption_of_a_small_sphere_in_water_um2_per_um3": {"400 to 700 nm": 12, "700 to 1350 nm": 3.8}, "mean_interband_ε2_from_800_to_2500_nm": 42}, "structure": {"cell": {"a": 4.06, "c": 12.155}, "sites": [["Sc", "1a", 0, 0, 0], ["Pd", "1c", 0.5, 0.5, 0], ["Pd", "2e", 0, 0.5, 0.5], ["Pd", "2h", 0.5, 0.5, 0.3332], ["Pd", "4i", 0, 0.5, 0.1588], ["Bi", "2g", 0, 0, 0.3276]], "relaxed_in": "r²SCAN", "starting_structure": "a calculated one from the Alexandria database"}, "ground_state": {"method": "r²SCAN", "program": "dft", "energy_above_hull_meV_per_atom": 11, "magnetic_order": "none"}, "notes_on_the_results": {"notes": ["The free electrons' plasma energy is 2.83 eV (3.1 across c and 2.2 along c). The plasmon is given for light polarised across c, where the crystal conducts best. That polarisation's ε₁ first rises through zero at 0.48 eV, but with an ε₂ of 45 that is too damped to count as a plasmon. That polarisation has no plasmon up to 24 eV.", "Up to 8 eV, the mean ε₂ of the transitions between bands has a local peak of 59 at 0.7 eV. For light polarised across c, the ε₂ of the transitions between bands is already over 1 at 0.3 eV, the lowest energy that is looked at, so no onset is given.", "At 633 nm, by axis, ε is −4.5 + 38i across c and 6.1 + 27i along c. Depending on the polarisation, it reflects 65% across c and 55% along c, a contrast of 10 points.", "The absorption of a small sphere of it in water has no strong, clear peak between 0.5 and 5 eV, but rises to 70 μm² per μm³ by 5 eV. The sphere's plasmon needs ε₁ near −3.5 and a small ε₂.", "From 1.40 eV to 1.71 eV, ε₁ is negative for one polarisation and positive for another, and that is the widest of several such stretches. But to count as hyperbolic it has to be larger in size than ε₂ in both, and no such range is 0.05 eV wide. Within that stretch it comes nearest at 1.56 eV, where ε is 14 + 32i across c and −3.1 + 32i along c.", "The remaining notes are on the crystal's structure and ground state.", "Spin–orbit coupling takes the ground state's density of states at the Fermi level from 0.36 to 0.46 per eV per atom."]}, "run_times": {"this_property": ["r²SCAN single point with independent-particle optics (12 atoms, 288 k-points, 215 bands, k·p interpolation between the k-points): 2.7 min on 4 vCPUs (AMD EPYC)."]}}